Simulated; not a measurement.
{"series": "The ions of PdHX, in the gas", "what_changes": "the ligand X", "about": "These values are gathered from the members' own records, and the series may have further members that aren't given here. A pair of members is compared in the methods that have both. The methods disagree on it if two put it in opposite orders, each by more than any stated margin, and it's otherwise too close to tell if one is within that margin. Signs are counted likewise. A percentage is null where the mean size is within the margin. Agreement between methods doesn't show that they're right.", "quantities": [{"quantity": "the vertical ionisation energy, in eV", "methods_and_checks": ["Single points in PySCF, in a triple-zeta basis with diffuse functions (quadruple zeta for CCSD(T)), on ωB97X-D3(BJ) structures, with a shared spin–orbit shift and, unless the value is vertical, zero-point energy. A member may never have been made. The check that follows covers only the members that are marked as within it. On 24 measured vertical ionisation energies of transition metals' compounds (d⁰ and d¹⁰ halides and oxides, metallocenes and two carbonyls), ωB97M-V is off by a mean of 0.22 eV (2.3%), which passes the limit of 5% that was set beforehand, as do its trends."], "members": [{"member": "PdCpH (X = Cp)", "ωB97M-V": 7.66, "PBE0-D3(BJ)": 7.51, "r²SCAN-D4": 7.39, "B2GP-PLYP-D3(BJ)": 7.59, "CCSD(T)": 7.69}, {"member": "Pd(allyl)H (X = allyl, allyl)", "ωB97M-V": 8.3, "PBE0-D3(BJ)": 8.28, "r²SCAN-D4": 8.28, "B2GP-PLYP-D3(BJ)": 8.44, "CCSD(T)": 8.43}, {"member": "PdH2 (X = H)", "note": "In the reference determinant of CCSD(T), PdH2⁺ at the neutral's structure is a mixture of spins (⟨S²⟩ is 0.93, against 0.75 for a pure doublet), which makes CCSD(T) and B2GP-PLYP-D3(BJ) less sure. One start of PdH2 rearranged or fell apart, and ended 1.8 eV lower in the search's def2-SVP. The values are for the intact form.", "ωB97M-V": 9.24, "PBE0-D3(BJ)": 9.25, "r²SCAN-D4": 9.22, "B2GP-PLYP-D3(BJ)": 9.42, "CCSD(T)": 8.97}, {"member": "PdH(acac) (X = acac, acetylacetonato)", "ωB97M-V": 8.46, "PBE0-D3(BJ)": 8.39, "r²SCAN-D4": 8.28, "B2GP-PLYP-D3(BJ)": 8.57}, {"member": "PdH(hfac) (X = hfac, hexafluoroacetylacetonato)", "note": "In the reference determinant of B2GP-PLYP-D3(BJ), PdH(hfac)⁺ at the neutral's structure is a mixture of spins (⟨S²⟩ is 0.92, against 0.75 for a pure doublet), which makes B2GP-PLYP-D3(BJ) less sure.", "ωB97M-V": 9.65, "PBE0-D3(BJ)": 9.57, "r²SCAN-D4": 9.43, "B2GP-PLYP-D3(BJ)": 9.86}], "agreement": {"margin": 0.05, "all methods": {"on_each_member's_sign": {"agree": 5, "disagree": 0}, "on_each_pair's_order": {"agree": 9, "disagree": 0, "too_close_to_tell": 1}}, "PBE0-D3(BJ) against ωB97M-V": {"on_each_member's_sign": {"agree": 5, "disagree": 0}, "on_each_pair's_order": {"agree": 10, "disagree": 0}, "mean_difference": -0.062, "mean_absolute_difference_as_percent_of_the_mean_size": 0.8, "mean_absolute_difference_in_changes_between_members_as_percent_of_their_mean_size": 7.7}, "r²SCAN-D4 against ωB97M-V": {"on_each_member's_sign": {"agree": 5, "disagree": 0}, "on_each_pair's_order": {"agree": 9, "disagree": 0, "too_close_to_tell": 1}, "mean_difference": -0.142, "mean_absolute_difference_as_percent_of_the_mean_size": 1.6, "mean_absolute_difference_in_changes_between_members_as_percent_of_their_mean_size": 14.2}, "B2GP-PLYP-D3(BJ) against ωB97M-V": {"on_each_member's_sign": {"agree": 5, "disagree": 0}, "on_each_pair's_order": {"agree": 10, "disagree": 0}, "mean_difference": 0.114, "mean_absolute_difference_as_percent_of_the_mean_size": 1.6, "mean_absolute_difference_in_changes_between_members_as_percent_of_their_mean_size": 12.8}, "CCSD(T) against ωB97M-V": {"on_each_member's_sign": {"agree": 3, "disagree": 0}, "on_each_pair's_order": {"agree": 3, "disagree": 0}, "mean_difference": -0.0367, "mean_absolute_difference_as_percent_of_the_mean_size": 1.7, "mean_absolute_difference_in_changes_between_members_as_percent_of_their_mean_size": 25.3}}}, {"quantity": "the adiabatic ionisation energy, in eV", "methods_and_checks": ["Single points in PySCF, in a triple-zeta basis with diffuse functions (quadruple zeta for CCSD(T)), on ωB97X-D3(BJ) structures, with a shared spin–orbit shift and, unless the value is vertical, zero-point energy. A member may never have been made. Each ion has the lowest form that any start reached. Other isomers weren't searched for, and may lie lower. The check that follows covers only the members that are marked as within it. On 23 measured adiabatic ionisation energies of transition metals' compounds (small oxides, carbonyls, Cp compounds and three monofluorides), ωB97M-V is off by a mean of 0.22 eV (2.9%), which passes the limit of 5% that was set beforehand, as do its trends."], "members": [{"member": "PdCpH (X = Cp)", "note": "PdCpH⁺ has 1 stretched or broken Pd–H bond (2.91 Å) and 1 new C–H contact at a bonding distance (1.09 Å). So this value isn't comparable with an intact ion's.", "ωB97M-V": 6.32, "PBE0-D3(BJ)": 6.35, "r²SCAN-D4": 6.53, "B2GP-PLYP-D3(BJ)": 6.59, "CCSD(T)": 6.59}, {"member": "Pd(allyl)H (X = allyl, allyl)", "note": "Pd(allyl)H⁺ has 1 stretched or broken Pd–C bond (3.02 Å), 1 stretched or broken Pd–H bond (3.16 Å) and 1 new C–H contact at a bonding distance (1.09 Å). So this value isn't comparable with an intact ion's. ωB97M-V is 0.38 eV from CCSD(T) for this value, so the main value is unsure.", "ωB97M-V": 6.61, "PBE0-D3(BJ)": 6.72, "r²SCAN-D4": 7.06, "B2GP-PLYP-D3(BJ)": 6.95, "CCSD(T)": 6.99}, {"member": "PdH2 (X = H)", "note": "PdH2⁺ has 1 new H–H contact at a bonding distance (0.79 Å). So this value isn't comparable with an intact ion's. One start of PdH2 rearranged or fell apart, and ended 1.8 eV lower in the search's def2-SVP. The values are for the intact form.", "ωB97M-V": 6.51, "PBE0-D3(BJ)": 6.77, "r²SCAN-D4": 7.16, "B2GP-PLYP-D3(BJ)": 6.59, "CCSD(T)": 6.61}, {"member": "PdH(acac) (X = acac, acetylacetonato)", "note": "PdH(acac)⁺ has 1 stretched or broken Pd–H bond (2.93 Å) and 1 new O–H contact at a bonding distance (0.97 Å). So this value isn't comparable with an intact ion's.", "ωB97M-V": 6.46, "PBE0-D3(BJ)": 6.6, "r²SCAN-D4": 7.01, "B2GP-PLYP-D3(BJ)": 6.66}, {"member": "PdH(hfac) (X = hfac, hexafluoroacetylacetonato)", "note": "PdH(hfac)⁺ has 1 stretched or broken Pd–H bond (2.98 Å) and 1 new O–H contact at a bonding distance (0.97 Å). So this value isn't comparable with an intact ion's.", "ωB97M-V": 7.37, "PBE0-D3(BJ)": 7.51, "r²SCAN-D4": 7.92, "B2GP-PLYP-D3(BJ)": 7.6}], "agreement": {"margin": 0.05, "all methods": {"on_each_member's_sign": {"agree": 5, "disagree": 0}, "on_each_pair's_order": {"agree": 6, "disagree": 2, "too_close_to_tell": 2}}, "PBE0-D3(BJ) against ωB97M-V": {"on_each_member's_sign": {"agree": 5, "disagree": 0}, "on_each_pair's_order": {"agree": 8, "disagree": 0, "too_close_to_tell": 2}, "mean_difference": 0.136, "mean_absolute_difference_as_percent_of_the_mean_size": 2.0, "mean_absolute_difference_in_changes_between_members_as_percent_of_their_mean_size": 21.8}, "r²SCAN-D4 against ωB97M-V": {"on_each_member's_sign": {"agree": 5, "disagree": 0}, "on_each_pair's_order": {"agree": 7, "disagree": 1, "too_close_to_tell": 2}, "mean_difference": 0.482, "mean_absolute_difference_as_percent_of_the_mean_size": 7.2, "mean_absolute_difference_in_changes_between_members_as_percent_of_their_mean_size": 43.6}, "B2GP-PLYP-D3(BJ) against ωB97M-V": {"on_each_member's_sign": {"agree": 5, "disagree": 0}, "on_each_pair's_order": {"agree": 8, "disagree": 0, "too_close_to_tell": 2}, "mean_difference": 0.224, "mean_absolute_difference_as_percent_of_the_mean_size": 3.4, "mean_absolute_difference_in_changes_between_members_as_percent_of_their_mean_size": 26.2}, "CCSD(T) against ωB97M-V": {"on_each_member's_sign": {"agree": 3, "disagree": 0}, "on_each_pair's_order": {"agree": 2, "disagree": 0, "too_close_to_tell": 1}, "mean_difference": 0.25, "mean_absolute_difference_as_percent_of_the_mean_size": 3.9, "mean_absolute_difference_in_changes_between_members_as_percent_of_their_mean_size": 96.6}}}, {"quantity": "the adiabatic electron affinity, in eV", "methods_and_checks": ["Single points in PySCF, in a triple-zeta basis with diffuse functions (quadruple zeta for CCSD(T)), on ωB97X-D3(BJ) structures, with a shared spin–orbit shift and, unless the value is vertical, zero-point energy. A member may never have been made. Each ion has the lowest form that any start reached. Other isomers weren't searched for, and may lie lower. The check that follows covers only the members that are marked as within it. On 36 measured adiabatic electron affinities of transition metals' compounds (mostly oxides and carbonyls, with only two halides), ωB97M-V is off by a mean of 0.20 eV (9.8%), which passes the limit of 12% that was set beforehand, as do its trends."], "members": [{"member": "PdCpH (X = Cp)", "ωB97M-V": 1.58, "PBE0-D3(BJ)": 1.5, "r²SCAN-D4": 1.49, "B2GP-PLYP-D3(BJ)": 1.37, "CCSD(T)": 1.47}, {"member": "Pd(allyl)H (X = allyl, allyl)", "ωB97M-V": 0.89, "PBE0-D3(BJ)": 0.89, "r²SCAN-D4": 0.95, "B2GP-PLYP-D3(BJ)": 0.77, "CCSD(T)": 0.89}, {"member": "PdH2 (X = H)", "note": "One start of PdH2 rearranged or fell apart, and ended 1.8 eV lower in the search's def2-SVP. The values are for the intact form.", "ωB97M-V": 2.28, "PBE0-D3(BJ)": 2.14, "r²SCAN-D4": 2.08, "B2GP-PLYP-D3(BJ)": 2.17, "CCSD(T)": 2.29}, {"member": "PdH(acac) (X = acac, acetylacetonato)", "ωB97M-V": 1.71, "PBE0-D3(BJ)": 1.63, "r²SCAN-D4": 1.6, "B2GP-PLYP-D3(BJ)": 1.62}, {"member": "PdH(hfac) (X = hfac, hexafluoroacetylacetonato)", "ωB97M-V": 2.58, "PBE0-D3(BJ)": 2.53, "r²SCAN-D4": 2.5, "B2GP-PLYP-D3(BJ)": 2.51}], "agreement": {"margin": 0.05, "all methods": {"on_each_member's_sign": {"agree": 5, "disagree": 0}, "on_each_pair's_order": {"agree": 10, "disagree": 0}}, "PBE0-D3(BJ) against ωB97M-V": {"on_each_member's_sign": {"agree": 5, "disagree": 0}, "on_each_pair's_order": {"agree": 10, "disagree": 0}, "mean_difference": -0.07, "mean_absolute_difference_as_percent_of_the_mean_size": 3.9, "mean_absolute_difference_in_changes_between_members_as_percent_of_their_mean_size": 7.6}, "r²SCAN-D4 against ωB97M-V": {"on_each_member's_sign": {"agree": 5, "disagree": 0}, "on_each_pair's_order": {"agree": 10, "disagree": 0}, "mean_difference": -0.084, "mean_absolute_difference_as_percent_of_the_mean_size": 6.0, "mean_absolute_difference_in_changes_between_members_as_percent_of_their_mean_size": 13.5}, "B2GP-PLYP-D3(BJ) against ωB97M-V": {"on_each_member's_sign": {"agree": 5, "disagree": 0}, "on_each_pair's_order": {"agree": 10, "disagree": 0}, "mean_difference": -0.12, "mean_absolute_difference_as_percent_of_the_mean_size": 6.6, "mean_absolute_difference_in_changes_between_members_as_percent_of_their_mean_size": 7.6}, "CCSD(T) against ωB97M-V": {"on_each_member's_sign": {"agree": 3, "disagree": 0}, "on_each_pair's_order": {"agree": 3, "disagree": 0}, "mean_difference": -0.0333, "mean_absolute_difference_as_percent_of_the_mean_size": 2.5, "mean_absolute_difference_in_changes_between_members_as_percent_of_their_mean_size": 8.6}}}, {"quantity": "the peak of the total cross section for ionisation by electrons, in Å²", "methods_and_checks": ["The binary-encounter-Bethe (BEB) model, on PySCF's Hartree–Fock orbitals with its threshold moved to DFT's ionisation energy, or on G₀W₀'s levels from ωB97X-D3(BJ). Both have core potentials beyond Ne. On 1 measured peak cross section of a transition metal's compound, BEB on Hartree–Fock's levels is off by 0.30 Å² (2.0%), but that is too few to judge."], "members": [{"member": "PdCpH (X = Cp)", "BEB on Hartree–Fock's levels": 16.7, "BEB on G₀W₀'s levels": 19.6}, {"member": "Pd(allyl)H (X = allyl, allyl)", "BEB on Hartree–Fock's levels": 13.1, "BEB on G₀W₀'s levels": 15.5}, {"member": "PdH2 (X = H)", "note": "One start of PdH2 rearranged or fell apart, and ended 1.8 eV lower in the search's def2-SVP. The values are for the intact form.", "BEB on Hartree–Fock's levels": 5.92, "BEB on G₀W₀'s levels": 7.22}, {"member": "PdH(acac) (X = acac, acetylacetonato)", "BEB on Hartree–Fock's levels": 19.0, "BEB on G₀W₀'s levels": 22.9}, {"member": "PdH(hfac) (X = hfac, hexafluoroacetylacetonato)", "BEB on Hartree–Fock's levels": 19.9, "BEB on G₀W₀'s levels": 24.4}], "agreement": {"BEB on G₀W₀'s levels against BEB on Hartree–Fock's levels": {"on_each_member's_sign": {"agree": 5, "disagree": 0}, "on_each_pair's_order": {"agree": 10, "disagree": 0}, "mean_difference": 3.0, "mean_absolute_difference_as_percent_of_the_mean_size": 20.1, "mean_absolute_difference_in_changes_between_members_as_percent_of_their_mean_size": 23.3}}}, {"quantity": "the mean static electronic polarisability, in Å³", "methods_and_checks": ["ωB97M-V without its VV10 term, in PySCF, with all electrons in x2c-TZVPPall and diffuse functions. The polarisability is the electronic part alone, from the dipole in small static fields. The check that follows covers only the members that are marked as within it. On 16 measured polarisabilities (of hydrides, halides, three metallocenes and OsO4), ωB97M-V is off by a mean of 0.31 Å³ (3.6%), which passes the limit of 6% that was set beforehand, as do its trends."], "members": [{"member": "PdCpH (X = Cp)", "ωB97M-V": 13.7}, {"member": "Pd(allyl)H (X = allyl, allyl)", "ωB97M-V": 11.0}, {"member": "PdH2 (X = H)", "note": "One start of PdH2 rearranged or fell apart, and ended 1.8 eV lower in the search's def2-SVP. The values are for the intact form.", "ωB97M-V": 5.67}, {"member": "PdH(acac) (X = acac, acetylacetonato)", "ωB97M-V": 15.9}, {"member": "PdH(hfac) (X = hfac, hexafluoroacetylacetonato)", "ωB97M-V": 15.9}]}]}